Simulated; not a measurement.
{"formula": "Ti3InCN", "space_group": "P-3m1", "property": "Bader charges", "method": {"name": "r²SCAN, with Bader's analysis of the density", "program": "our DFT code", "known_error": "In our tests on over 100 crystals, our DFT code's and VASP's mean charges of an element differed by 0.01 e in the median, and by about 0.3 e at most, in perchlorates, where our DFT code's match a calculation with all the electrons."}, "notes": ["Sites are numbered by element in the order of the structure's list, and are given only where an element's atoms differ by 0.05 e or more.", "A Bader charge is not an oxidation state: in a salt it's usually smaller, and in an alloy it also counts how the atoms share the space.", "Our own script averages the atoms' charges, and gives any maximum of the density on a bond between two like atoms of a non-metal or metalloid to those atoms.", "Electrons between the atoms, as in an electride, count as an atom's unless the density has a maximum there."], "values": {"mean_charges_e": {"Ti": 1.56, "In": -0.83, "C": -1.98, "N": -1.89}, "charges_of_unlike_sites_e": {"Ti1": 1.71, "Ti2": 1.74, "Ti3": 1.46, "Ti4": 1.51}, "mean_basin_volumes_Å3": {"Ti": 9.4, "In": 25.1, "C": 13.1, "N": 11.8}}, "structure": {"cell": {"a": 3.094, "c": 18.877}, "sites": [["Ti", "1a", 0, 0, 0], ["Ti", "1b", 0, 0, 0.5], ["Ti", "2d", "1/3", "2/3", 0.1198], ["Ti", "2d", "1/3", "2/3", 0.3761], ["In", "2c", 0, 0, 0.2471], ["C", "2d", "1/3", "2/3", 0.5685], ["N", "2d", "1/3", "2/3", 0.9345]], "relaxed_in": "r²SCAN", "starting_structure": "a calculated one from the Open Quantum Materials Database"}, "ground_state": {"method": "r²SCAN", "program": "our DFT code", "energy_above_hull_meV_per_atom": 14, "magnetic_order": "none"}, "run_times": {"this_property": ["Our DFT code, r²SCAN single point with Bader charges (12 atoms, 729 k-points): 28 s on 4 vCPUs (AMD EPYC)."]}}